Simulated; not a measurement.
{"film": "amorphous In–Ga–Zn oxide (In:Ga:Zn = 1:4:1)", "defect": "an oxygen vacancy", "method": "Plane-wave PAW DFT in VASP 6.6.1, with the potentials In_d, Ga_d_GW, Zn, O and H, at 450 eV, in a periodic amorphous cell of about 72 metal atoms, made self-consistent at the one k-point (¼, ¼, ¼). Each run begins with a rough one in PBEsol, which in a charged cell gives a BRMIX warning, as it starts from neutral atoms. Every run is a single point at a structure that r²SCAN relaxed in our DFT code, in a cell that a learned potential had quenched. A defect's structure is a minimum from a search about one site. It needn't be the lowest there, nor its charge the stable one. The cell has one defect for about 100 O, and a uniform background cancels any charge. Its O are matched to the perfect film's by the least movement, which also names any vacant site, and a distance from the defect is from the nearest of that site and its H. r²SCAN and LAK are meta-GGAs, and HSE06 is a screened hybrid. A quadrupole coupling, as NMR sees it, is C_Q = eQV_zz/h, where V_zz is the largest principal value in size of the electric field gradient at the nucleus, with the atoms at rest and no spin. η is that tensor's asymmetry, from 0 to 1, and near 1 the sign of C_Q means little. Q is 2.85783 for ²H, −25.58 for ¹⁷O, 772 for ¹¹⁵In, 107 for ⁷¹Ga and 122 for ⁶⁷Zn, in mb (Pyykkö, Mol. Phys. 116, 1328, 2018), the last good to 8%. The cores are frozen, so their polarisation is left out. The atoms described are any H, any hydroxyl's O, the nearest metal to any H on metal and, where electrons are trapped, the nearby metal or pair of metals whose spheres gain most s electrons in r²SCAN. Beside an H, those must also match the metals that hold the electrons in our DFT code. If that leaves no O or no metal, the most changed one is added, which is that within 4 Å whose 1s level the defect moves most, up or down. In, Ga and Zn count as bonded to O within 2.65, 2.35 and 2.5 Å, and to H within 2.45, 2.2 and 2.25, and H to O within 1.3.", "film's_making": "The film is modelled by 8 cubic, periodic and stoichiometric cells of 174 atoms, with no surface and no hydrogen of their own. A learned potential cooled each from a melt, at 10 K/ps from 1,900 to 700 K, at no pressure. r²SCAN relaxed the cells to zero pressure, though a cube keeps a shear stress of about 1 GPa, and aged them: it put a vacancy (neutral, and +2) or a proton at each O, or a hydride beside each metal atom, relaxed, undid that and relaxed again, and kept any form that was over 0.04 eV lower with no O–O or metal–metal bond. A wider search can still find lower ones. A sputtered or ALD film isn't made so, and its structure may differ.", "known_errors": "Against PySCF's r²SCAN with all electrons in 11 small molecules, the gradients at In, Ga and Zn were on average 10 to 12% too small with the usual potentials, and 2 to 4% with semicore ones, which free the next s and p shells. With either they were about 4% too small at O, and 3% too large at H. In four cells of amorphous InGaZnO₄, semicore potentials raised In's by 10%, Ga's by 9% and Zn's by 4%. No value here is corrected for that. In five defects' cells with the usual potentials, a cutoff of 600 eV or four k-points moved an element's in r²SCAN by under 1% on average. No larger cell was tried, and no second code has repeated a film.", "lab_check": "Against seven measured couplings of Zn, Ga and O in crystalline oxides and hydroxides, r²SCAN's median miss was 20%, which misses our bar of 15%, LAK's 20% and HSE06's 18%. r²SCAN's were 20 to 26% too small at three Ga, 43% at the one Zn, and up to 17% too large at three O. With semicore potentials, which we tried afterwards, its median miss was 18%. We found none at In or H, or in a film.", "series": "Quadrupole couplings: oxygen vacancies in amorphous In–Ga–Zn oxide (In:Ga:Zn = 1:4:1)", "cell": {"name": "cell 1, site 108", "atoms_with_no_defect": "In12 Ga48 Zn12 O102", "side_Å": 12.91, "film's_density_g/cm³": 5.53}, "charge": "+2", "metals_about_the_vacant_site_in_the_perfect_film": "InGa2", "atoms_within_4_Å_of_the_defect_or_described_below,_by_their_numbers_in_this_cell,_xyz_in_Å": "the vacant site: 0.00 0.00 0.00; Ga 34: 1.04 -1.37 0.10; O 171: 1.13 0.00 1.33; O 74: 0.25 -1.32 -1.52; Ga 30: 0.01 1.51 1.53; O 114: 0.58 1.87 -1.50; O 143: -1.42 2.05 0.50; O 102: -2.25 -0.93 1.14; In 7: -0.27 0.38 -2.78; Zn 65: -2.89 0.74 0.22; O 106: 2.79 -1.36 -0.48; O 107: 0.69 -2.84 1.18; O 128: 1.60 2.45 1.45; Ga 24: 2.92 0.86 1.41; O 100: -0.95 1.12 3.11; O 147: -1.92 1.74 -2.40; Ga 29: -0.98 -2.54 -2.28; Ga 36: -0.86 3.05 -1.64; Ga 27: -2.37 -2.71 0.70; Ga 39: -2.28 -0.19 2.91; O 83: 3.46 1.43 -0.25; O 149: -1.43 -3.46 -0.68; In 1: 2.22 3.00 -0.79; O 141: -1.56 -1.12 -3.30", "nuclei": [{"nucleus": "¹⁷O of atom 141", "is": "the most changed O within 4 Å", "neighbours_(and_how_many_O_each_metal_has)": "Ga at 1.85 Å (4 O), Zn at 1.89 Å (4 O), In at 2.05 Å (5 O)", "from_the_defect_Å": 3.82, "in_the_perfect_film": "Ga at 1.88 Å (4 O), Zn at 2.03 Å (4 O), Zn at 2.03 Å (4 O), In at 2.14 Å (6 O)", "moved_from_there_Å": 0.99, "in_the_perfect_film_in_r²SCAN": {"C_Q_MHz": -1.11, "η": 0.54}, "C_Q_MHz": {"r²SCAN": 5.21, "LAK": 4.82, "HSE06": 5.4}, "η": {"r²SCAN": 0.27, "LAK": 0.28, "HSE06": 0.28}}, {"nucleus": "⁷¹Ga of atom 30", "is": "the most changed metal within 4 Å", "neighbours": "O at 1.85, 1.85, 1.89 and 1.89 Å; nearest metal Ga at 2.98 Å", "from_the_defect_Å": 2.15, "in_the_perfect_film": "O at 1.82, 1.86, 1.86 and 1.93 Å; nearest metal Ga at 3.00 Å", "moved_from_there_Å": 0.4, "in_the_perfect_film_in_r²SCAN": {"C_Q_MHz": 10.2, "η": 0.72}, "C_Q_MHz": {"r²SCAN": 22.3, "LAK": 22.3, "HSE06": 22.9}, "η": {"r²SCAN": 0.93, "LAK": 0.93, "HSE06": 0.94}}], "other_atoms_within_4_Å": {"columns": "the atom (and its neighbours), its distance from the defect in Å, C_Q in MHz in the perfect film in r²SCAN, the same here in r²SCAN, LAK and HSE06, and η here in r²SCAN", "rows": ["Ga 34 (4 O) 1.72 -17.6 -15.5 -15.5 -16.2 0.63", "O 171 (Ga3, was InGa2) 1.75 3.84 4.99 4.67 5.17 0.12", "O 74 (InGa2) 2.03 5.41 4.76 4.37 4.98 0.59", "O 114 (In2Ga, was In2Ga2) 2.46 2.33 4.17 3.93 4.35 0.39", "O 143 (Ga2Zn, was Ga3) 2.55 4.15 4.40 4.24 4.47 0.46", "O 102 (Ga2Zn) 2.69 6.57 4.92 4.60 5.13 0.78", "In 7 (5 O, was 6 O) 2.82 -242 -261 -257 -277 0.33", "Zn 65 (4 O) 2.99 33.5 24.0 24.6 -24.7 0.97", "O 106 (Ga3) 3.14 4.94 3.88 3.65 4.00 0.51", "O 107 (InGa2) 3.15 5.81 6.14 5.83 6.33 0.33", "O 128 (InGa2Zn) 3.27 -3.40 -2.37 -2.26 -2.45 0.96", "Ga 24 (5 O) 3.35 -15.2 -9.3 -9.4 -9.6 0.48", "O 100 (Ga3) 3.44 6.56 6.20 5.78 6.43 0.12", "O 147 (InGa2) 3.53 4.80 4.33 3.92 4.57 0.63", "Ga 29 (4 O) 3.55 13.7 34.4 34.5 35.5 0.05", "Ga 36 (4 O, was 5 O) 3.57 -12.7 21.4 21.6 22.1 0.80", "Ga 27 (4 O) 3.67 8.3 -11.2 -11.2 -11.8 0.88", "Ga 39 (5 O, was 4 O) 3.70 -7.4 -8.8 -9.0 -9.1 0.52", "O 83 (InGa2) 3.75 4.90 5.27 4.91 5.50 0.61", "O 149 (Ga3) 3.80 6.45 6.45 6.18 6.56 0.31", "In 1 (6 O) 3.81 213 249 248 258 0.30"]}, "run_times": ["r²SCAN ground state, with core levels and field gradients, in VASP, 2 runs (173 to 174 atoms): 453 to 562 s each on 16 vCPUs (AMD EPYC, Intel Xeon).", "LAK ground state, with core levels and field gradients, in VASP (173 atoms): 762 s on 16 vCPUs (Intel Xeon).", "HSE06 ground state, with core levels and field gradients, in VASP (173 atoms): 3,741 s on 16 vCPUs (AMD EPYC)."]}